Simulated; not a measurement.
{"formula": "AcGeRuO6", "space_group": "P-31c", "property": "effective masses", "method": {"name": "r²SCAN without spin–orbit coupling or phonons, as the bare bands' conductivity masses, averaged over each edge's carriers at 300 K", "program": "The DFT code and BoltzTraP2 26.3.1"}, "notes": ["A carrier's mass is the harmonic mean over directions.", "The distance to the next band is the least at one k-point, among the states within 0.1 eV of the edge.", "The masses are averaged over magnetic domains.", "Spin–orbit coupling on its heavy atoms can change the masses markedly.", "The moments are held in their order, which a real crystal may have lost at 300 K. Another order, even of nearly the same energy, can halve or double a heavy mass.", "The remaining notes are on the crystal's structure and ground state.", "A non-collinear magnetic order, of which none was calculated, may be lower.", "The magnetic orders were compared without spin–orbit coupling, which is strong on Ru, and can change which is lowest.", "r²SCAN can choose the wrong magnetic order, or give one to a crystal that really has none."], "caution": "Some of these results are doubtful; see the notes after them.", "values": {"electron_mass_mₑ": 4.0, "electron_masses_by_direction_mₑ": {"in the ab plane": 2.8, "along c": 29}, "electron_density_of_states_mass_mₑ": 5.7, "effective_density_of_conduction_states_at_300_K_per_cm3": 3.4e+20, "distance_to_the_next_conduction_band_of_its_spin_eV": 0.0, "hole_mass_mₑ": 5.9, "hole_masses_by_direction_mₑ": {"in the ab plane": 6.2, "along c": 5.4}, "hole_density_of_states_mass_mₑ": 5.5, "effective_density_of_valence_states_at_300_K_per_cm3": 3.2e+20, "distance_to_the_next_valence_band_of_its_spin_eV": 0.0}, "structure": {"cell": {"a": 5.113, "c": 10.758}, "sites": [["Ac", "2b", 0, 0, 0], ["Ge", "2c", "1/3", "2/3", 0.25], ["Ru", "2d", "2/3", "1/3", 0.25], ["O", "12i", 0.0075, 0.3831, 0.1504]], "relaxed_in": "r²SCAN", "starting_structure": "a calculated one from the Alexandria database"}, "ground_state": {"method": "r²SCAN", "program": "dft", "energy_above_hull_meV_per_atom": 0, "magnetic_order": "antiferromagnetic"}, "notes_on_the_results": {"notes": ["The gap of these bands, 1.21 eV, is well under HSE06's, 2.54, so their edges may be other states than the real ones, or have other shapes.", "The magnetic cell is twice as large as the crystal's primitive cell. That folds the bands, so the next band can be the same one, brought from another wavevector.", "The remaining notes are on the crystal's structure and ground state.", "Without a U, the gap in r²SCAN of a compound with moments on an open d shell can be several times too narrow."], "on_the_method": {"known_error": "We have no test on magnets or on bands as narrow as its electrons' and holes', whose masses depend strongly on the functional, and whose real carriers often hop as small polarons."}}, "run_times": {"this_property": ["r²SCAN single point with band energies, 5 runs (36 atoms, 128 k-points, spin-polarised): from 4.3 min (bands at 38 k-points) to 17 min (bands at 253 k-points) on 16 vCPUs (Intel Xeon), summing to 59 min.", "BoltzTraP2, band interpolation and Boltzmann transport (36 atoms, 22 bands, 491 irreducible k-points): 7 s on 4 vCPUs (Intel Xeon).", "Together these used 16 vCPU-hours."]}}